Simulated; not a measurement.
{"formula": "Ba2HoUO6", "space_group": "I4/m", "property": "refractive index and optical absorption", "method": {"name": "r²SCAN+U by independent particles, moved to HSE06's gap, without excitons, local fields, phonons or spin–orbit coupling", "program": "our DFT code", "known_error": "We have no test on magnets or with 4f electrons held in the core, and in our tests on 54 other crystals with direct gaps over 1.2 eV, it missed the refractive index measured below the gap by 3% on average."}, "notes": ["Spin–orbit coupling, which is left out, splits a partly filled f shell, and may change the gap and this spectrum markedly.", "The onsets share the error of HSE06's gap. We have no test on such magnets, and in our tests on four magnetic dioxides of actinides HSE06 missed the measured gap by 0.3 eV on average.", "The remaining notes are on the crystal's structure and ground state.", "Ho is calculated as trivalent, with its 4f electrons held in the core, so their moment and levels are left out. Its PAW file is pslibrary's, regenerated with an added f projector that was set by agreement with VASP.", "The ground state's moments on uranium are the spins alone, without the orbital moments that spin–orbit coupling brings. The real moments on uranium, and their order, may be quite different, or they may vanish.", "The ground state's band edges weren't searched for again with spin–orbit coupling, so its gap with that may be too wide. VASP's runs for spin–orbit coupling didn't start from the ground state's filling of the orbitals, and with a U they may have ended in others.", "In our tests on UO₂, CeO₂ and CeF₃, the gap in r²SCAN+U was about 1 to 3 eV too narrow (against the measured gaps in Chen and Kaltsoyannis, J. Phys. Chem. C 126, 11426, 2022; Lukens et al., Chemical Science, 2023; and Itoh et al., Journal of Luminescence, 2009).", "With spin–orbit coupling a gap in r²SCAN+U is usually too narrow, so it needn't be nearer the real one than the gap without.", "The ground state's values with spin–orbit coupling are our DFT code's without it, plus the changes that VASP finds in r²SCAN+U, since our DFT code can't add it with our PAW files that hold 4f electrons in the core.", "r²SCAN+U can choose the wrong magnetic order, or give one to a crystal that really has none."], "caution": "The crystal's structure or ground state is in some doubt; see the notes after the results.", "structure": {"cell": {"a": 6.105, "c": 8.788}, "sites": [["Ba", "4d", 0, 0.5, 0.25], ["Ho", "2a", 0, 0, 0], ["U", "2b", 0, 0, 0.5], ["O", "4e", 0, 0, 0.2547], ["O", "8h", 0.2051, 0.3052, 0]], "relaxed_in": "r²SCAN+U (U = 1 eV on uranium)", "starting_structure": "a calculated one from the Alexandria database"}, "values": {"refractive_index_at_long_wavelengths": 1.98, "electronic_permittivity": 3.93, "refractive_index_at_589_nm": 2.02, "refractive_index_at_589_nm_by_polarisation": {"across c": 2.01, "along c": 2.04}, "birefringence_at_long_wavelengths": 0.022, "birefringence_at_589_nm": 0.024, "abbe_number": 38, "onset_of_direct_absorption_at_1_per_μm_eV": 5.52, "onset_above_band_gap_eV": 1.5, "onset_of_direct_absorption_at_10_per_μm_eV": 5.71, "direct_absorption_at_589_nm_per_μm": 0, "efficiency_of_an_ideal_solar_cell_0.5_μm_thick_by_direct_absorption_percent": 0.0}, "ground_state": {"method": "r²SCAN+U", "program": "our DFT code", "energy_above_hull_meV_per_atom": 0, "magnetic_order_without_4f_moments": "antiferromagnetic", "kind_of_order_is_decided_in_this_method": false}, "notes_on_the_results": {"notes": ["Every transition is moved up by 1.21 eV, which makes the least direct gap 4.03 eV, as in HSE06. That is also its band gap.", "The transition across r²SCAN+U's least direct gap is forbidden or nearly so: its Kane energy 2|p|²/m is under 0.01 eV. No transition at that point up to 3.0 eV higher has a mean Kane energy of 1 eV.", "Direct absorption that is under 1 per μm, but can still matter in a thick piece, begins at the least direct gap of 4.03 eV.", "The polarisations' onsets lie close together: their spread, from where one reaches 1 per μm to where all do, is 0.05 eV.", "Up to 11 eV, the mean ε₂, smoothed by 0.1 eV, has peaks of 3.4 at 6.2 eV and 7.9 at 8.8 eV.", "In a magnet one shift for all transitions is crude, and those within an ion's own shell, which colour many such crystals, are missing. With uranium, spin–orbit coupling could lower the edge by anything from almost nothing to about 1.2 eV, and no value from this spectrum is corrected for that. If p, d or f levels of uranium form a band edge, spin–orbit coupling mixes them, which can brighten a weak or forbidden transition, though not one that parity forbids. The 4f electrons of Ho are held in the core, so every transition from or to them is missing, and the real crystal can absorb light below these onsets. r²SCAN+U misplaces the f levels of uranium, so the transitions from or to them are unreliable.", "The remaining notes are on the crystal's structure and ground state.", "The magnetic order is undecided, since the lowest states are too close to rank with confidence.", "The gap depends on the order: in r²SCAN+U and on the same k-points, another state, with a net moment of 1.0 μB per formula unit, has a gap that is 0.07 eV narrower."]}, "run_times": {"this_property": ["Our DFT code, HSE06 single point with band energies, 2 runs (20 atoms, 24 k-points, bands at 4 k-points, spin-polarised): 7.2 to 8.9 min each on 16 vCPUs (Intel Xeon).", "Our DFT code, PBEsol+U single point, 2 runs (20 atoms, 12 k-points, spin-polarised): 11 to 35 s each on 4 vCPUs (Intel Xeon).", "Our DFT code, PBEsol+U search for the lowest filling of the orbitals (20 atoms, 12 k-points, spin-polarised, light settings): 25 s on 4 vCPUs (Intel Xeon).", "Our DFT code, r²SCAN+U single point with independent-particle optics, 2 runs (20 atoms, 108 k-points, spin-polarised): 2.8 min (1 k-point for the optics, 88 empty bands) and 46 min (121 empty bands, k·p interpolation between the k-points) on 16 vCPUs (Intel Xeon).", "Together these used 17 vCPU-hours."]}}